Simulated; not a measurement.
{"formula": "Na2InPuBr6", "space_group": "R3", "property": "relaxed structure and formation energy", "method": {"name": "r²SCAN+rVV10", "program": "dft", "known_error": "On compounds of Pa to Cm in our tests, with or without rVV10, it missed over 50 measured formation enthalpies by 0.07 to 0.08 eV per atom and 147 volumes by 2.2% on average."}, "notes": ["A learned potential took the relaxation's first steps, and DFT finished it. No distortion of lower symmetry was looked for, except any that an order of spins or orbitals brings, so the crystal may be unstable against one.", "The values with spin–orbit coupling rest on a further run, with no atom moved and the spins started along c. All the others leave it out. With Pa to Cm we haven't tested the coupling's effect on the formation energy against measurement, and it can differ much between functionals and between programs.", "The hull is built from a list of measured and predicted phases of these elements, in the same method. Most of those were relaxed by a learned potential and then loosely by DFT, which in a few left the potential's cell as it was.", "In our tests the cohesive energies of Th to Cm missed by up to 1 eV per atom.", "The density takes Pu's mass number as 244.", "A label such as Na1 counts that element's sites, in the structure's order.", "The formation energy is relative to bcc Na, fcc In, distorted δ-Pu (not its usual form, antiferromagnetic in r²SCAN+rVV10, unlike the real metal) and solid Br₂.", "Our list of phases has no other structure of this formula, so none was compared.", "A partly filled 5f shell has several states in r²SCAN, and a calculation can end in one that is up to 0.1 eV per atom above the lowest, with another gap and another ranking of the magnetic orders.", "The moments on plutonium are the spins alone, without the orbital moment, which opposes the spin and is usually as large or larger. The real moments on plutonium, and their order, may be quite different, or they may vanish. With five 5f electrons plutonium's real moment is about 1 μB at most, and with six it is zero, so a larger spin here doesn't mean a larger real moment.", "Plutonium has no stable isotope, so this crystal is radioactive.", "With spin–orbit coupling a gap in r²SCAN+rVV10 is usually too narrow, so it needn't be nearer the real one than the gap without.", "r²SCAN+rVV10 can choose the wrong magnetic order, or give one to a crystal that really has none."], "caution": "Some of these results are doubtful; see the notes after them.", "structure": {"cell": {"a": 7.484, "c": 20.307}, "sites": [["Na", "3a", 0, 0, 0], ["Na", "3a", 0, 0, 0.4845], ["In", "3a", 0, 0, 0.1975], ["Pu", "3a", 0, 0, 0.6778], ["Br", "9b", -0.0036, 0.3403, 0.4165], ["Br", "9b", 0.0148, 0.6113, 0.2527]], "relaxed_in": "r²SCAN+rVV10", "before_relaxation": {"source": "a calculated one from the Alexandria database", "space_group": "R3", "cell": {"a": 7.602, "c": 21.105}, "sites": [["Na", "3a", 0, 0, 0], ["Na", "3a", 0, 0, 0.4871], ["In", "3a", 0, 0, 0.1938], ["Pu", "3a", 0, 0, 0.6795], ["Br", "9b", 0.0036, 0.3484, 0.418], ["Br", "9b", 0.0245, 0.6282, 0.2576]]}}, "values": {"formation_energy_eV_per_atom": -1.602, "energy_above_hull_meV_per_atom": 41, "cohesive_energy_eV_per_atom": 3.35, "band_gap_eV": 1.09, "gap_is_direct": true, "least_direct_gap_eV": 1.09, "density_g_per_cm3": 4.47, "volume_Å3_per_atom": 32.84, "magnetic_order": "ferromagnetic", "kind_of_order_is_decided_in_this_method": false, "net_moment_μB_per_formula_unit": 5.0, "formation_energy_with_spin_orbit_eV_per_atom": -1.586, "band_gap_with_spin_orbit_eV": 0.93, "dimensions_of_bonding": 3, "is_polar": true, "nearest_neighbours_Å": {"Pu–Br": 2.88, "Na–Br": 2.89, "In–Br": 3.17}, "neighbours": {"Na1": "6 Br (3 at 2.89 and 3 at 2.97 Å) [NaBr₆ octahedron, angles 82 to 96°]", "Na2": "6 Br (3 at 2.91 and 3 at 3.02 Å) [NaBr₆ octahedron, angles 78 to 99°]", "In": "6 Br (3 at 3.17 and 3 at 3.37 Å) [InBr₆ octahedron, angles 78 to 108°]", "Pu": "6 Br (3 at 2.88 and 3 at 2.89 Å) [PuBr₆ octahedron, angles 83 to 97°]", "Br1": "1 Pu at 2.88 Å, 2 Na at 2.91 and 2.97 Å and 1 In at 3.37 Å", "Br2": "1 Pu at 2.89 Å, 2 Na at 2.89 and 3.02 Å and 1 In at 3.17 Å"}, "shortest_distances_of_other_pairs_Å": {"Na–Pu": 3.93}, "lowest_mixture_of_other_formulas": [{"formula": "NaBr", "space_group": "Fm-3m", "share_of_atoms": 0.4, "formation_energy_eV_per_atom": -1.8, "structure_is_from": "the Materials Project"}, {"formula": "PuBr3", "space_group": "C2/m", "share_of_atoms": 0.4, "formation_energy_eV_per_atom": -1.936, "structure_is_from": "the Materials Project"}, {"formula": "InBr", "space_group": "Cmcm", "share_of_atoms": 0.2, "formation_energy_eV_per_atom": -0.741, "structure_is_from": "the Materials Project"}], "energy_above_that_mixture_meV_per_atom": 41}, "notes_on_the_results": {"notes": ["Through its 6 Br, Na1 shares a face with 1 In, edges with 3 Pu, and corners with 6 Na (Na–Br–Na 129 to 148°) and 3 In. Through its 6 Br, Na2 shares a face with 1 Pu, edges with 3 In, and corners with 6 Na (Na–Br–Na 129 to 148°) and 3 Pu. Through its 6 Br, In shares a face with 1 Na, edges with 3 Na, and corners with 3 Na and 6 Pu. Through its 6 Br, Pu shares a face with 1 Na, edges with 3 Na, and corners with 3 Na and 6 In.", "The magnetic order is undecided, since the lowest states are too close to rank with confidence.", "A distortion to a lower symmetry strains the crystal by up to 0.4% and shifts atoms by up to 0.04 Å, which is averaged out in the structure that is given. Before that averaging, Pu has 6 Br at 2.87 to 2.90 Å.", "The band gap is direct, at the zone-boundary point k = (0, 0.5, 1). Both edges of the gap belong to the majority spin. The valence bands are as high at a point near k = (0.22, 0, 0.22), to within 0.01 eV. r²SCAN puts the filled 5f levels of plutonium too high and the empty ones too low, so the real gap may be much wider than r²SCAN's, as it was by 1.5 to 2 eV in our tests of three dioxides. Here k is in the reciprocal axes of the conventional cell."]}, "run_times": {"relaxation_and_ground_state": ["The learned potential PET-OMat, first guess at the structure, which DFT may not use (10 atoms): 8 s on 4 vCPUs (Intel Xeon).", "r²SCAN+rVV10 single point, 2 runs (10 atoms, spin-polarised): 48 s (4×4×4 k-mesh, light settings) and 2.1 min (3×3×3 k-mesh) on 4 vCPUs (Intel Xeon).", "r²SCAN+rVV10 single point, 7 runs (spin-polarised): from 35 s (20 atoms, 32 k-points, light settings) to 9.1 min (40 atoms, 16 k-points, light settings) on 16 vCPUs (Intel Xeon), summing to 27 min.", "r²SCAN+rVV10 relaxation, 5 runs (spin-polarised): from 89 s (10 atoms, 5×5×5 k-mesh, 2 steps) to 14 min (20 atoms, 18 k-points, 11 steps) on 16 vCPUs, summing to 37 min.", "r²SCAN+rVV10 single point with band energies, 3 runs (10 atoms, spin-polarised): from 2.1 min (3×3×3 k-mesh, bands at 20 k-points) to 6.4 min (5×5×5 k-mesh, bands at 22 k-points) on 16 vCPUs (Intel Xeon), summing to 14 min.", "r²SCAN+rVV10+SOC single point with band energies, 2 runs (10 atoms, 3×3×3 k-mesh): 10 min (bands at 20 k-points) and 16 min (with a search for the band edges over many further k-points) on 16 vCPUs (Intel Xeon).", "Together these used 28 vCPU-hours."]}}